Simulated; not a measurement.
{"formula": "BaTiO3", "space_group": "Pm-3m", "property": "relaxed structure and ground state", "method": {"name": "r²SCAN+D3", "program": "dft", "in_general": "The crystal is relaxed with density functional theory in a plane-wave PAW code, using r²SCAN+D3, with spin. That is r²SCAN, a meta-GGA functional, with the D3(BJ) correction for dispersion forces. DFT starts from a learned potential's guess (PET-MAD or PET-OMat) where that lies near the starting structure, and from the starting structure too where the guess goes far. A few collinear magnetic orders are tried wherever a moment survives, and the relaxation keeps the starting symmetry unless such an order lowers it. All this is at 0 K, for perfectly ordered crystals, without zero-point energy, spin–orbit coupling or a Hubbard U. D3 adds an attraction between pairs of atoms, whose strength goes by their elements and their numbers of neighbours. It is used with Becke–Johnson damping and without its three-body term. D4 has one, but its pair terms differ too, since they depend on charges and have other fitted numbers. In the binding between layers, chains or molecules, that difference outweighed the triples in about half of 38 crystals that we compared. For some elements the pairs' strength can change abruptly with the number of neighbours, which put steps of up to 75 meV per atom in the energies of their measured crystals as we scaled the cells. Such steps turned up with Cr, Mn, Fe, Co, Ni, Ge, Mo, Tc, Ru, Pd, In, Sn, W, Re, Tl and Pb, though seldom with some of them."}, "structure": {"cell": {"a": 3.982}, "sites": [["Ba", "1a", 0, 0, 0], ["Ti", "1b", 0.5, 0.5, 0.5], ["O", "3c", 0, 0.5, 0.5]], "relaxed_in": "r²SCAN+D3", "starting_structure": "a calculated one from the Materials Project", "before_relaxation": {"space_group": "Pm-3m", "cell": {"a": 3.993}, "sites": [["Ba", "1a", 0, 0, 0], ["Ti", "1b", 0.5, 0.5, 0.5], ["O", "3c", 0, 0.5, 0.5]]}}, "values": {"volume_Å3_per_atom": 12.63, "density_g_per_cm3": 6.13, "formation_energy_eV_per_atom": -3.45, "band_gap_eV": 2.19, "least_direct_gap_eV": 2.29, "magnetic_order": "none"}, "measured": ["Measured at 298 K, in space group P4mm: a = 3.990 Å and c = 4.023 Å (Aimi et al., Journal of the Ceramic Society of Japan, 2020; COD 1559964). The relaxed volume is 1.4% smaller. The relaxed crystal is more symmetric than the measured one: its cell's shape differs by strains of up to 0.6%, and its atoms are displaced by up to 0.11 Å."], "notes_on_the_results": {"notes": ["Relaxed BaTiO₃: space group Pm-3m, 5 atoms in the primitive cell, 12.63 Å³ per atom, 6.13 g/cm³", "Neighbours: Ba has 12 O at 2.82 Å [BaO₁₂ cuboctahedron]. Ti has 6 O at 1.99 Å [TiO₆ octahedron]. O has 2 Ti at 1.99 Å (180° apart) and 4 Ba at 2.82 Å. The shortest Ba–Ti distance is 3.45 Å, Ba–Ba 3.98 Å and Ti–Ti 3.98 Å.", "Formation energy: −3.450 eV per atom, from bcc Ba (space group Im-3m), ω-Ti (space group P6/mmm; r²SCAN+D3 puts this form 22 meV per atom lower than hcp Ti) and O₂ molecules.", "Magnetism: no moments survive from a start with parallel spins.", "Band gap (r²SCAN+D3): 2.19 eV, indirect, from R to Γ. The least direct gap is 2.29 eV, at Γ."]}, "run_times": {"this_calculation": ["The learned potential PET-MAD, first guess at the structure, which DFT may not use (5 atoms): 10 s on 4 vCPUs (AMD EPYC).", "r²SCAN+D3 single point, 2 runs (5 atoms): 2 s (686 k-points) and 3 s (128 k-points, spin-polarised) on 4 vCPUs (AMD EPYC).", "r²SCAN+D3 relaxation (5 atoms, 128 k-points, 4 steps): 3 s on 4 vCPUs (AMD EPYC).", "r²SCAN+D3 single point with band energies, 2 runs (5 atoms, 128 k-points): 1 s (bands at 44 k-points) and 2 s (bands at 4 k-points) on 4 vCPUs (AMD EPYC).", "s-dftd3, D3 dispersion energies at several volumes (5 atoms): 1 s on 4 vCPUs (AMD EPYC).", "Together these used 88 vCPU-seconds."]}}